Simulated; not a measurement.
{"formula": "V2Ru3Ir", "space_group": "P2/m", "property": "plasma frequency and Fermi velocity", "method": {"name": "r²SCAN", "program": "The DFT code and BoltzTraP2 26.3.1", "known_error": "In our tests on 28 metals, its plasma frequencies missed the measured ones by 13% in the median and were mostly too high, most of all in the magnets Fe and FeSn, at 1.7 and 2.6 times the measured."}, "notes": ["BoltzTraP2 interpolated the bands from 683 irreducible k-points. The sums over the Fermi surface are at 300 K, without spin–orbit coupling. The plasma frequency is Drude's, unscreened. All electrons are taken to have one mean free path λ, which isn't calculated. Correlations that make electrons heavier are left out."], "structure": {"cell": {"a": 4.524, "b": 2.807, "c": 6.47, "beta": 99.1}, "sites": [["V", "2m", 0.2257, 0, 0.321], ["Ru", "1b", 0, 0.5, 0], ["Ru", "2n", 0.2665, 0.5, 0.6476], ["Ir", "1d", 0.5, 0, 0]], "relaxed_in": "r²SCAN", "starting_structure": "a calculated one from the Alexandria database"}, "values": {"plasma_frequency_eV": 5.14, "rms_fermi_velocity_1e5_m_per_s": 4.2, "resistivity_times_mean_free_path_1e-16_ohm_m2": 8.82, "lowest_plasma_frequency_eV": 3.48, "highest_plasma_frequency_eV": 6.51, "resistivity_times_mean_free_path_along_best_axis_1e-16_ohm_m2": 5.65, "resistivity_times_mean_free_path_along_worst_axis_1e-16_ohm_m2": 16.3}, "ground_state": {"method": "r²SCAN", "program": "dft", "energy_above_hull_meV_per_atom": 85, "magnetic_order": "none"}, "notes_on_the_results": {"notes": ["The plasma frequency is 6.51 eV along b, 4.98 at 6° from a and 3.48 at 6° from the normal to the ab plane, with a root mean square of 5.14. On their own k-mesh, these sums have 0.77 states per eV and atom at the Fermi level.", "The resistivity times λ is 5.65 × 10⁻¹⁶ Ω m² along b, 9.80 at 4° from a and 16.3 at 4° from the normal to the ab plane, with a harmonic mean of 8.82."]}, "run_times": {"this_property": ["r²SCAN single point with band energies (6 atoms, 560 k-points, bands at 252 k-points): 26 s on 4 vCPUs (Intel Xeon).", "r²SCAN single point with band energies, 2 runs (6 atoms, 560 k-points): 9 s (bands at 683 k-points) and 13 s (bands at 320 k-points) on 16 vCPUs (Intel Xeon).", "BoltzTraP2, band interpolation and Boltzmann transport, 2 runs (6 atoms, 11 bands): 8 s (252 irreducible k-points) and 8 s (683 irreducible k-points) on 4 vCPUs (AMD EPYC).", "Together these used 8.7 vCPU-minutes."]}}